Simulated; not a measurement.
{"formula": "LaMg9Rh3", "space_group": "C2/m", "property": "orbital make-up of the electronic states", "method": {"name": "r²SCAN, with Löwdin's projections of the states", "program": "our DFT code", "known_error": "In our tests on 61 crystals, our DFT code and VASP agreed within 0.05 eV on a centre and 1 point on a share nine times in ten, but another choice of orbitals often changes a share by 10 to 60% of itself, and typically moves a centre by 0.1 eV, or by 0.3 for an early metal's d and 0.7 for a metal's p."}, "notes": ["Our DFT code projects the states on free atoms' orbitals, made orthogonal by Löwdin's method, and our own script averages over energy, so counts and shares are approximate.", "A shell's centre is the mean energy of the middle 80% of its filled states, over all its element's atoms, and its marks are the means around their 10% and 90% points. Its count includes its share of the bonds, so a formally empty shell has one too.", "Energies are from the Fermi level, and states are counted down to −12 eV, or −17 for La 5d. A shell may have gaps between its marks, so its centre is a mean and needn't be a level. Weight in a distant band can pull a mark far out, and the centre too.", "Densities of states are of both spins, and are converged to about 5%, except beside narrow peaks and in dips. Those at the Fermi level are averaged over about 0.1 eV, so beside a steep edge they take in its tail.", "The d shell of La is wide enough to take in part of the neighbours' states, so its weight in the filled states and at the Fermi level can be too high.", "The f shell of La is empty in the free atom, so its count is mixed in from other states, and its weight in the filled states and at the Fermi level depends much on the projection."], "caution": "Some of these results are doubtful; see the notes after them.", "values": {"filled_shells": {"La 5d": {"electrons_per_atom": 2.9, "centre_eV": -1.65, "lower_mark_eV": -3.8, "upper_mark_eV": -0.2}, "La 4f": {"electrons_per_atom": 0.1, "centre_eV": -1.42, "lower_mark_eV": -2.9, "upper_mark_eV": -0.2}, "Rh 4d": {"electrons_per_atom": 8.9, "centre_eV": -1.99, "lower_mark_eV": -3.2, "upper_mark_eV": -0.7}}, "states_at_the_fermi_level_per_eV_per_atom": 0.67, "mean_states_per_eV_per_atom_in_ranges_from_the_fermi_level": {"−1.5 to 0 eV": 0.64, "−0.3 to 0 eV": 0.6, "0 to 0.3 eV": 0.62, "0 to 1.5 eV": 0.48}, "shares_at_the_fermi_level_percent": {"La 5d": 25, "Rh 4d": 23, "La 4f": 1, "the rest": 52}, "states_at_the_fermi_level_per_eV_per_atom_of_its_element": {"La 5d": 2.15, "La 4f": 0.082, "Rh 4d": 0.66}}, "structure": {"cell": {"a": 5.662, "b": 13.594, "c": 7.273, "beta": 112.75}, "sites": [["La", "2a", 0, 0, 0], ["Mg", "2d", 0, 0.5, 0.5], ["Mg", "8j", 0.1185, 0.3853, 0.2134], ["Mg", "8j", 0.1491, 0.1769, 0.3252], ["Rh", "2c", 0, 0, 0.5], ["Rh", "4e", 0.25, 0.25, 0]], "relaxed_in": "r²SCAN", "starting_structure": "a calculated one from the Alexandria database"}, "ground_state": {"method": "r²SCAN", "program": "our DFT code", "energy_above_hull_meV_per_atom": 77, "magnetic_order": "none"}, "notes_on_the_results": {"notes": ["Within 1.5 eV of the Fermi level the density of states, per eV and atom and averaged over about 0.1 eV, is highest (0.79) at −0.45 eV. Within 1.5 eV of the Fermi level it is lowest (0.32) at +1.20 eV.", "The rest of the states lies in shells that aren't named, such as most elements' outer s, or in no orbital, as between the atoms. At the Fermi level it is so large that the named shells are a poor description. Most metals' empty p shells aren't projected on, so their neighbours' counts and shares take in part of that weight."]}, "run_times": {"this_property": ["Our DFT code, r²SCAN single point with density of states (13 atoms, 294 k-points, 1,960-point k-mesh for the density of states): 77 s on 16 vCPUs (AMD EPYC)."]}}